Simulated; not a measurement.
{"formula": "Bi2MgAlO6", "space_group": "P2_1/c", "property": "plasma frequency and Fermi velocity", "method": {"name": "r²SCAN", "program": "The DFT code and BoltzTraP2 26.3.1", "known_error": "In our tests on 28 metals, its plasma frequencies missed the measured ones by 13% in the median and were mostly too high, most of all in the magnets Fe and FeSn, at 1.7 and 2.6 times the measured."}, "notes": ["BoltzTraP2 interpolated the bands from 248 irreducible k-points. The sums over the Fermi surface are at 300 K, without spin–orbit coupling. The plasma frequency is Drude's, unscreened. All electrons are taken to have one mean free path λ, which isn't calculated. Correlations that make electrons heavier are left out.", "These are the figures of the magnetic order that is given, and can change much with that order.", "The remaining notes are on the crystal's structure and ground state.", "Without a U, r²SCAN can turn an insulating oxide or halide with moments into a metal.", "r²SCAN can give a metal moments that are too large, or that the real one lacks, and can choose the wrong order."], "caution": "The crystal's structure or ground state is in some doubt; see the notes after the results.", "values": {"plasma_frequency_eV": 1.49, "rms_fermi_velocity_1e5_m_per_s": 1.55, "resistivity_times_mean_free_path_1e-16_ohm_m2": 37.1, "lowest_plasma_frequency_eV": 1.05, "highest_plasma_frequency_eV": 2.04, "resistivity_times_mean_free_path_along_best_axis_1e-16_ohm_m2": 20.9, "resistivity_times_mean_free_path_along_worst_axis_1e-16_ohm_m2": 66.9, "spin_polarisation_of_current_percent": -3}, "structure": {"cell": {"a": 5.333, "b": 5.59, "c": 9.29, "beta": 124.73}, "sites": [["Bi", "4e", 0.2399, 0.053, 0.7489], ["Mg", "2a", 0, 0, 0], ["Al", "2d", 0.5, 0, 0.5], ["O", "4e", 0.1586, 0.1847, 0.455], ["O", "4e", 0.2707, 0.7082, 0.4511], ["O", "4e", 0.3595, 0.033, 0.2602]], "relaxed_in": "r²SCAN", "starting_structure": "a calculated one from the Alexandria database"}, "ground_state": {"method": "r²SCAN", "program": "dft", "energy_above_hull_meV_per_atom": 92, "magnetic_order": "ferromagnetic", "kind_of_order_is_decided_in_this_method": false}, "notes_on_the_results": {"notes": ["The plasma frequency is 2.04 eV at 4° from the normal to the ab plane, 1.18 along b and 1.05 at 4° from a, with a root mean square of 1.49.", "The resistivity times λ is 20.9 × 10⁻¹⁶ Ω m² at 5° from the normal to the ab plane, 55.8 along b and 66.9 at 5° from a, with a harmonic mean of 37.1.", "The mean plasma frequency is 1.04 eV for the majority spin and 1.07 eV for the minority spin, which add in squares. In these sums the two spins have 0.17 and 0.24 states per eV and atom, with root-mean-square velocities of 1.68 and 1.45 × 10⁵ m/s. With one relaxation time, the current's spin polarisation is 3%, in favour of the minority spin.", "The remaining notes are on the crystal's structure and ground state.", "The magnetic order is undecided, since the lowest states are too close to rank with confidence.", "By the formula's charges, its Bi has a partly filled s shell, so in the real crystal those ions may split into two valences, and have no moments. In our tests the lowest forms of BaBiO₃, SrBiO₃ and BiO₂ had two Bi sites and no moments."]}, "run_times": {"this_property": ["r²SCAN single point with band energies, 3 runs (20 atoms, 392 k-points, spin-polarised): from 37 s (bands at 100 k-points) to 73 s (bands at 320 k-points) on 16 vCPUs (AMD EPYC), summing to 2.5 min.", "BoltzTraP2, band interpolation and Boltzmann transport, 2 runs (20 atoms, 8 bands): 3 s (100 irreducible k-points) and 4 s (248 irreducible k-points) on 4 vCPUs (AMD EPYC).", "Together these used 40 vCPU-minutes."]}}